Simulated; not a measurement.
{"formula": "BaMg2AuGe", "space_group": "I4mm", "property": "Bader charges", "method": {"name": "r²SCAN, with Bader's analysis of the density", "program": "our DFT code", "known_error": "In our tests on over 100 crystals, our DFT code's and VASP's mean charges of an element differed by 0.01 e in the median, and by about 0.3 e at most, in perchlorates, where our DFT code's match a calculation with all the electrons."}, "notes": ["A Bader charge is not an oxidation state: in a salt it's usually smaller, and in an alloy it also counts how the atoms share the space.", "Our own script averages the atoms' charges, and gives any maximum of the density on a bond between two like atoms of a non-metal or metalloid to those atoms.", "Electrons between the atoms, as in an electride, count as an atom's unless the density has a maximum there.", "The values leave out spin–orbit coupling."], "structure": {"cell": {"a": 4.586, "c": 11.837}, "sites": [["Ba", "2a", 0, 0, 0], ["Mg", "4b", 0, 0.5, 0.242], ["Au", "2a", 0, 0, 0.3785], ["Ge", "2a", 0, 0, 0.6088]], "relaxed_in": "r²SCAN", "starting_structure": "a calculated one from the Open Quantum Materials Database"}, "values": {"mean_charges_e": {"Ba": 1.25, "Mg": 1.46, "Au": -2.06, "Ge": -2.1}, "mean_basin_volumes_Å3": {"Ba": 27.6, "Mg": 8.0, "Au": 41.3, "Ge": 39.7}}, "ground_state": {"method": "r²SCAN", "program": "our DFT code", "energy_above_hull_meV_per_atom": 14, "magnetic_order": "none"}, "run_times": {"this_property": ["Our DFT code, r²SCAN single point with Bader charges (5 atoms, 864 k-points): 20 s on 4 vCPUs (AMD EPYC)."]}}